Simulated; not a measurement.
{"title": "Solution and diffusion of N in amorphous W₆₄B₂₀N₁₆", "host": "amorphous W₆₄B₂₀N₁₆", "guest": "N", "method": "Plane-wave PAW DFT in VASP 6.6.1, as means over periodic cells of 100 to 120 atoms that learned potentials quenched. The learned potential PET-MAD-S 1.6 mapped the guest's sites and hops. r²SCAN chose among them, and relaxed the lowest site and the highest saddle. PBEsol and RPBE are single points on those structures, scaled to their own volumes of the host, and may themselves prefer others. The searches, relaxations and vibrations used 400 eV, the k-point (¼, ¼, ¼), Gaussian smearing of 0.15 eV and, for most elements, cheaper PAW files. The final single points used 500 eV, a shifted 2×2×2 mesh and smearing of 0.1 eV, extrapolated to none, with the files B_GW, N_GW_new, W_sv. Atoms were moved without spin. r²SCAN's final run was repeated from starting moments for the glass alone, and for another structure if that or a rough test of its own gained over 0.01 eV. The lower counts, and the other methods have no spin. r²SCAN favours moments, so a few μB in a cell needn't mean that the real glass is magnetic. The potential's own forces on the glass alone were subtracted from it, and we added weak springs against the glass's rearrangements, which it puts too low. Sites and tops were ranked by DFT's single points, less the potential's estimate of their further relaxation, and it also chose the steps of DFT's relaxations. The highest saddle was converged on DFT's forces, has a negative curvature along its mode, and was relaxed to both sides. The energies of the other sites and tops are r²SCAN's single points at structures that the potential relaxed, and so are too high, and can lie over the converged saddle. The chain's neighbours and jumps are all the potential's, and its sample of places is spread evenly over the potential's ranking.", "lab_check": "This sort of case hasn't been checked against measurements. For H in metallic glasses, the same calculation mostly gave barriers that were too high, by 30 to 80%, and too low a D.", "known_errors": "Six cells with H, O or F were repeated in r²SCAN in four ways: on a 3×3×3 mesh, at 600 eV with more exact PAW files, relaxed on the final settings, and in a second program (our DFT code). The activation energy of diffusion moved by at most 0.08 eV or 6%, and the solution energy by at most 0.03 eV or 14% for H, and 0.11 eV or 3% for O and F. The search can err by more. A harder map, from another seed, changed neither energy in three cells with H. In six with O or F it left the solution energy alone, and changed the activation energy by −7 to +3%, or once by −13% through a fall of the glass's own. In three with Cl it moved the solution energy by −0.9 to +0.2 eV (up to 70%), and the activation energy by −8 to +39%. Relaxing four more sites in DFT gave a lower total energy in 2 of 12 cells with O or F, by 8 and 24% of the activation energy, perhaps through falls of the glass's own. No other guest had these tests. They came before a further search, with the guest in each host atom's place, which a cell names if it had it. Between the cells of one glass, the activation energy of diffusion has a standard deviation of about 15%. The solution energy's is 0.06 eV for H in alloys and 0.2 eV in nitrides and carbides (of a typical 0.4 eV), 0.2 to 0.3 eV for N, O and F (about 10%), 0.3 to 0.4 eV for B, C and Cl (35 to 50%), and 0.2, 0.45 and 0.7 eV for He, S and Ar (about 20%). Br's is 0.7 eV, as large as its typical value. A smaller difference between two hosts may be chance.", "the_host": {"cells": "3 periodic cells with no surface, chosen from four or five for a low energy and no strong Bragg peak, though so small a cell can be partly ordered or demixed. Learned potentials quenched them from the melt (NEP89, under 1 GPa, at about 10 and 200 K/ps; PET-MAD-S 1.6 at about 400 K/ps), with springs to keep hot anions from pairing. The learned PET-MAD-S 1.6 annealed each briefly and kept whichever of 630 or more local disturbances, swaps of unlike atoms among them, lowered it, and r²SCAN relaxed it to about zero stress, in our DFT code, which also gave its density and modulus. Such a glass can still settle further, and a deposited film can be more porous, less pure or crystalline.", "atoms_in_a_cell": {"B": 22, "N": 18, "W": 70}, "density_g_cm3": 16.06, "rough_bulk_modulus_GPa": 290.0}, "definitions": "The guest is one added, neutral atom in a cell of fixed size. No atom is taken out, so a slow reaction with the film could end lower. Its solution energy is that of the lowest site found, over the glass and one atom's share of N₂ gas, in the same method. The activation energy of permeation is that of the highest saddle on the lowest chain of hops found that repeats without end, in whichever direction is easiest, from the same zero, and can be negative. That of diffusion is the difference of the two. Both are for a dilute guest that has found the lowest site, with no pores, surfaces or other guests, and none of the three includes vibrations. A chain restores the glass once in each period, so any easier way that leaves it changed, as by trading places with its atoms, is missed. Sites at which the potential shows that the glass has had a fall of its own aren't used. Where DFT still finds that the glass's moves at the site or the saddle lower it without the guest, that energy counts from the lower glass. The guest's own damage can hide such a fall, and none is taken out of the total energies of the chain and the other places. Vibrations are the guest's own, harmonic, with the host held, and at the saddle the two highest count. All three can be real there, since the unstable mode also moves the host. A zero-point term is to be added to its energy. D can be off by several orders of magnitude, and by most when cold. It's the chain's mean squared jump times the quantum harmonic rate from the lowest site over the highest saddle, with no tunnelling, no other sites filled and no other saddles. Its mean over the cells is geometric. A partial volume comes from the rise in pressure and the host's rough bulk modulus, and so does the estimated change at a relaxed volume, which isn't included in any value. Neighbours are at most 15% farther than the nearest atom, or 28% once each distance is divided by the sum of the two covalent radii. atoms_near gives the x, y and z from the guest, in Å, of the atoms within 3.4 Å. Charges are Bader's.", "means_over_the_cells": {"solution_energy_eV": {"r²SCAN": -1.15, "PBEsol": -1.46, "RPBE": -0.69}, "activation_energy_of_permeation_eV": {"r²SCAN": 1.32, "PBEsol": 1.0, "RPBE": 1.61}, "activation_energy_of_diffusion_eV": {"r²SCAN": 2.47, "PBEsol": 2.46, "RPBE": 2.31}, "zero-point_terms_eV": {"r²SCAN": {"solution_energy": 0.02, "activation_energy_of_permeation": 0.0, "activation_energy_of_diffusion": -0.02}}, "log10_of_D_in_m²_per_s": {"25 °C": {"r²SCAN": -48.4, "PBEsol": -48.3, "RPBE": -45.7, "spread": 2.7}, "100 °C": {"r²SCAN": -40.0, "PBEsol": -40.0, "RPBE": -37.8, "spread": 2.2}, "400 °C": {"r²SCAN": -25.2, "PBEsol": -25.1, "RPBE": -24.0, "spread": 1.2}}, "log10_of_the_ideal_gas's_pressure_in_bar_that_half_fills_the_lowest_site": {"25 °C": {"r²SCAN": -29.9, "PBEsol": -40.5, "RPBE": -14.5, "spread": 26.0}, "100 °C": {"r²SCAN": -22.1, "PBEsol": -30.5, "RPBE": -9.8, "spread": 20.7}, "400 °C": {"r²SCAN": -8.3, "PBEsol": -12.9, "RPBE": -1.4, "spread": 11.5}}}, "methods_agree_on_the_sign_of": {"solution_energy": true, "activation_energy_of_permeation": true}, "methods'_spread_as_a_%_of_the_activation_energy_of_diffusion": 7, "by_cell": {"cell 1": {"search": "On the potential, 220 starts, 100 shakes of the lower sites and 852 rough paths gave sites at 174 places over 1 Å apart, and 47 saddles. No saddles were found to join 19 of the paths that were refined, which count by their highest points. In its further search for the lowest site, 1139 starts had the guest in a host atom's place, and that atom in a hole beside it.", "solution_energy_eV": {"r²SCAN": -0.8, "PBEsol": -1.08, "RPBE": -0.41}, "activation_energy_of_permeation_eV": {"r²SCAN": 1.47, "PBEsol": 1.13, "RPBE": 1.78}, "activation_energy_of_diffusion_eV": {"r²SCAN": 2.28, "PBEsol": 2.21, "RPBE": 2.18}, "r²SCAN": {"lowest_site": {"neighbours_Å": "W 2.00, W 2.05, W 2.12, W 2.13, W 2.23", "charge_e": -1.51, "cell's_moment_μB": {"with_the_guest": 0.0, "glass_alone": 0.0}, "wavenumbers_per_cm": "510, 573, 665", "partial_volume_Å³": 7.1, "estimated_change_at_a_relaxed_volume_eV": -0.1, "host's_largest_move_Å": "W 0.33", "without_the_guest": "the glass relaxes back", "atoms_near": "W -0.87 -0.81 -1.61; W -1.66 0.05 1.20; W 2.03 -0.03 -0.61; W 0.67 -1.91 0.65; W -0.41 2.19 -0.08; N 1.41 1.89 -0.95; N -0.18 0.22 2.85; B -2.56 1.52 -0.25; W 1.89 0.05 2.35; W 0.36 1.57 -2.74"}, "highest_saddle": {"neighbours_Å": "B 1.47, B 1.48, W 2.13, W 2.14, W 2.31", "charge_e": -2.02, "cell's_moment_μB": {"with_the_guest": 0.0, "glass_alone": 0.0}, "wavenumbers_per_cm": "249, 545, 842", "partial_volume_Å³": 5.9, "estimated_change_at_a_relaxed_volume_eV": -0.08, "host's_largest_move_Å": "W 0.52", "without_the_guest": "the glass relaxes back", "atoms_near": "B -0.25 -1.45 0.12; B 1.38 0.51 -0.03; W -0.35 1.62 1.34; W -2.12 0.24 -0.10; W 0.83 -0.08 -2.15; W 1.97 -1.89 -0.28; W 0.39 -1.50 2.44; W -1.03 2.29 -1.57; W 2.33 1.03 1.88; W -2.01 -2.22 1.15; W 1.64 2.73 -0.43; N 0.87 2.05 -2.36; N 2.28 -1.46 1.82; W -0.54 -2.71 -1.80"}, "total_energies_over_the_lowest_site's_on_the_searches'_settings_eV": {"an_even_sample_of_the_places": [["6 W", 1.35], ["1 B, 4 W", 1.23], ["1 B, 4 W", 1.54], ["4 W", 1.62], ["1 B, 4 W", 2.01], ["4 W", 2.02], ["1 B, 4 W", 2.39], ["1 B, 4 W", 2.74], ["1 B, 3 W", 2.51], ["1 N, 3 W", 4.08]], "one_period_of_the_chain": [{"from": "1 B, 5 W", "site_eV": 1.72, "jump_Å": 1.0, "through": "2 B, 3 W", "converged_saddle_eV": 2.34}, {"from": "2 B, 3 W", "site_eV": 2.7, "jump_Å": 0.8, "saddle": "none in DFT"}, {"from": "2 B, 4 W", "site_eV": 2.38, "jump_Å": 0.9, "through": "2 B, 3 W", "top_eV": 2.59}, {"from": "2 B, 3 W", "site_eV": 2.54, "jump_Å": 0.4, "saddle": "none on the potential"}, {"from": "1 B, 4 W", "site_eV": 2.2, "jump_Å": 1.0, "through": "1 B, 4 W", "top_eV": 2.36}, {"from": "5 W", "site_eV": 1.3, "jump_Å": 0.1, "saddle": "none on the potential"}, {"from": "5 W", "site_eV": 1.75, "jump_Å": 0.8, "through": "4 W", "top_eV": 2.16}, {"from": "5 W", "site_eV": 2.11, "jump_Å": 1.2, "through": "4 W", "rough_path's_top_eV": 2.47}, {"from": "1 B, 5 W", "site_eV": 2.0, "jump_Å": 0.4, "through": "1 B, 5 W", "top_eV": 2.04}, {"from": "5 W", "site_eV": 2.04, "jump_Å": 0.1, "through": "5 W", "top_eV": 2.2}, {"from": "5 W", "site_eV": 2.25, "jump_Å": 1.0, "through": "5 W", "top_eV": 2.51}, {"from": "4 W", "site_eV": 1.62, "jump_Å": 0.4, "through": "4 W", "top_eV": 2.02}, {"from": "4 W", "site_eV": 1.87, "jump_Å": 1.5, "through": "3 W", "top_eV": 2.31}, {"from": "6 W", "site_eV": 0.34, "jump_Å": 0.1, "through": "6 W", "top_eV": 1.13}, {"from": "6 W", "site_eV": 0.72, "jump_Å": 1.7, "through": "3 W", "rough_path's_top_eV": 1.65}, {"from": "3 W", "site_eV": 1.73, "jump_Å": 1.6, "through": "1 B, 5 W", "top_eV": 2.15}, {"from": "1 B, 3 W", "site_eV": 1.45, "jump_Å": 0.4, "through": "1 B, 3 W", "top_eV": 1.51}, {"from": "1 B, 3 W", "site_eV": 1.46, "jump_Å": 0.7, "through": "1 B, 3 W", "top_eV": 1.53}, {"from": "1 B, 4 W", "site_eV": 1.37, "jump_Å": 2.0, "through": "1 B, 5 W", "rough_path's_top_eV": 1.93}, {"from": "1 B, 4 W", "site_eV": 1.54, "jump_Å": 0.5, "through": "1 B, 5 W", "top_eV": 1.5}, {"from": "1 B, 5 W", "site_eV": 1.31, "jump_Å": 1.3, "through": "1 B, 3 W", "top_eV": 1.93}, {"from": "1 B, 4 W", "site_eV": 1.2, "jump_Å": 1.7, "through": "1 B, 4 W", "top_eV": 2.51}, {"from": "5 W", "site_eV": 1.66, "jump_Å": 0.4, "through": "4 W", "top_eV": 1.8}, {"from": "4 W", "site_eV": 1.34, "jump_Å": 1.9, "through": "1 B, 4 W", "converged_saddle_eV": 2.33}]}}}, "cell 2": {"search": "On the potential, 220 starts, 100 shakes of the lower sites and 808 rough paths gave sites at 175 places over 1 Å apart, and 59 saddles. No saddles were found to join 19 of the paths that were refined, which count by their highest points. In its further search for the lowest site, 1147 starts had the guest in a host atom's place, and that atom in a hole beside it.", "solution_energy_eV": {"r²SCAN": -1.48, "PBEsol": -1.98, "RPBE": -1.05}, "activation_energy_of_permeation_eV": {"r²SCAN": 1.24, "PBEsol": 0.98, "RPBE": 1.57}, "activation_energy_of_diffusion_eV": {"r²SCAN": 2.71, "PBEsol": 2.96, "RPBE": 2.62}, "r²SCAN": {"lowest_site": {"neighbours_Å": "W 2.04, W 2.08, W 2.08, W 2.26, W 2.32", "charge_e": -1.45, "cell's_moment_μB": {"with_the_guest": 0.0, "glass_alone": 0.0}, "wavenumbers_per_cm": "361, 544, 647", "partial_volume_Å³": 0.8, "estimated_change_at_a_relaxed_volume_eV": -0.01, "host's_largest_move_Å": "B 4.00", "without_the_guest": "the glass relaxes to another state, at +0.13 eV on the searches' settings", "atoms_near": "W -1.70 -0.69 0.87; W 1.23 -1.67 0.02; W -0.61 1.94 0.44; W -0.85 -0.82 -1.92; W 0.60 0.11 2.24; N 2.31 -0.35 1.29; N -0.21 0.87 -2.89; N -0.03 2.09 2.43; N 0.21 3.01 -1.35; N 2.42 0.98 -2.06"}, "highest_saddle": {"neighbours_Å": "B 1.41, W 2.02, W 2.06", "charge_e": -1.68, "cell's_moment_μB": {"with_the_guest": 0.0, "glass_alone": 0.0}, "wavenumbers_per_cm": "99i, 430, 828", "partial_volume_Å³": 6.1, "estimated_change_at_a_relaxed_volume_eV": -0.08, "host's_largest_move_Å": "W 0.75", "without_the_guest": "the glass relaxes to another state, at -0.00 eV on the searches' settings", "atoms_near": "B -0.90 -0.91 0.59; W 2.01 0.04 0.19; W -1.41 1.30 0.75; N 1.46 -1.08 1.84; N 1.86 0.16 -1.87; W 0.65 -2.55 0.51; N -0.97 0.18 -2.53; W -1.62 -1.54 -1.55; N -0.55 2.50 -0.98; W 1.29 2.62 -0.16; W -0.30 -0.72 2.82; W 1.39 -1.74 -2.15; N -0.77 1.31 2.72; W 0.49 1.66 -2.67"}, "total_energies_over_the_lowest_site's_on_the_searches'_settings_eV": {"an_even_sample_of_the_places": [["1 B, 4 W", 1.51], ["5 W", 2.03], ["4 W", 2.19], ["1 B, 5 W", 2.82], ["1 B, 5 W", 2.53], ["5 W", 2.15], ["5 W", 2.85], ["1 N, 3 W", 3.24], ["1 N, 4 W", 3.86], ["1 N, 4 W", 4.47]], "one_period_of_the_chain": [{"from": "1 B, 4 W", "site_eV": 0.79, "jump_Å": 2.0, "through": "1 B, 3 W", "converged_saddle_eV": 2.55}, {"from": "1 B, 4 W", "site_eV": 1.47, "jump_Å": 2.0, "through": "1 B, 3 W", "top_eV": 2.23}, {"from": "1 B, 4 W", "site_eV": 1.75, "jump_Å": 1.5, "through": "4 W", "top_eV": 2.67}, {"from": "5 W", "site_eV": 1.9, "jump_Å": 1.8, "through": "4 W", "converged_saddle_eV": 2.47}, {"from": "4 W", "site_eV": 2.29, "jump_Å": 1.4, "through": "4 W", "top_eV": 2.5}, {"from": "5 W", "site_eV": 2.03, "jump_Å": 1.5, "through": "4 W", "top_eV": 2.45}, {"from": "5 W", "site_eV": 1.5, "jump_Å": 1.5, "through": "3 W", "top_eV": 2.01}, {"from": "4 W", "site_eV": 0.81, "jump_Å": 1.7, "through": "4 W", "top_eV": 2.29}, {"from": "5 W", "site_eV": 2.03, "jump_Å": 2.0, "through": "4 W", "rough_path's_top_eV": 2.22}, {"from": "5 W", "site_eV": 1.44, "jump_Å": 1.3, "through": "4 W", "top_eV": 1.82}, {"from": "4 W", "site_eV": 1.36, "jump_Å": 1.3, "through": "3 W", "top_eV": 1.83}, {"from": "5 W", "site_eV": 1.45, "jump_Å": 1.4, "through": "1 B, 4 W", "top_eV": 1.96}, {"from": "1 B, 4 W", "site_eV": 1.3, "jump_Å": 1.2, "through": "1 B, 3 W", "top_eV": 2.71}, {"from": "1 B, 4 W", "site_eV": 1.43, "jump_Å": 1.7, "through": "1 B, 2 W", "top_eV": 2.57}, {"from": "1 B, 4 W", "site_eV": 1.43, "jump_Å": 0.1, "saddle": "none on the potential"}]}}}, "cell 3": {"search": "On the potential, 220 starts, 100 shakes of the lower sites and 416 rough paths gave sites at 166 places over 1 Å apart, and 77 saddles. No saddles were found to join 18 of the paths that were refined, which count by their highest points. In its further search for the lowest site, 1124 starts had the guest in a host atom's place, and that atom in a hole beside it.", "solution_energy_eV": {"r²SCAN": -1.17, "PBEsol": -1.33, "RPBE": -0.63}, "activation_energy_of_permeation_eV": {"r²SCAN": 1.24, "PBEsol": 0.9, "RPBE": 1.49}, "activation_energy_of_diffusion_eV": {"r²SCAN": 2.41, "PBEsol": 2.22, "RPBE": 2.11}, "r²SCAN": {"lowest_site": {"neighbours_Å": "W 2.07, W 2.08, W 2.13, W 2.25, W 2.32", "charge_e": -1.45, "cell's_moment_μB": {"with_the_guest": 0.0, "glass_alone": 0.0}, "wavenumbers_per_cm": "386, 501, 542", "partial_volume_Å³": 4.0, "estimated_change_at_a_relaxed_volume_eV": -0.04, "host's_largest_move_Å": "B 3.88", "without_the_guest": "the glass relaxes to another state, at -0.15 eV on the searches' settings", "atoms_near": "W 1.84 0.15 -0.94; W 0.02 -1.89 -0.86; W 0.81 0.31 1.95; W -1.38 0.98 -1.49; W -0.01 2.30 0.28; W 1.27 -2.31 1.83; W -2.70 1.22 1.30; N -1.94 -2.52 -0.64"}, "highest_saddle": {"neighbours_Å": "W 1.98, W 2.00, W 2.12", "charge_e": -1.32, "cell's_moment_μB": {"with_the_guest": 0.0, "glass_alone": 0.0}, "wavenumbers_per_cm": "325i, 538, 653", "partial_volume_Å³": 7.2, "estimated_change_at_a_relaxed_volume_eV": -0.09, "host's_largest_move_Å": "W 0.52", "without_the_guest": "the glass relaxes back", "atoms_near": "W -0.60 -1.88 0.09; W -1.49 0.57 -1.22; W 0.43 0.45 2.03; B 0.70 2.13 0.41; N 2.17 -0.35 1.27; W 1.22 1.60 -1.77; B -0.90 2.19 1.28; W -2.26 -0.07 1.52; W 2.55 -0.81 -0.72; W 0.44 -1.53 -2.56; N -0.95 -0.01 -3.05; W 1.51 -2.23 1.80; N -1.32 -2.45 -1.86"}, "total_energies_over_the_lowest_site's_on_the_searches'_settings_eV": {"an_even_sample_of_the_places": [["6 W", 1.16], ["6 W", 1.61], ["1 B, 4 W", 1.64], ["6 W", 1.95], ["1 B, 4 W", 2.49], ["1 B, 4 W", 2.15], ["1 B, 5 W", 2.77], ["4 W", 3.48], ["1 B, 4 W", 3.82], ["1 N, 3 W", 4.51]], "one_period_of_the_chain": [{"from": "5 W", "site_eV": 0.66, "jump_Å": 2.1, "through": "3 W", "converged_saddle_eV": 2.54}, {"from": "4 W", "site_eV": 1.21, "jump_Å": 2.1, "through": "3 W", "top_eV": 2.27}, {"from": "5 W", "site_eV": 1.11, "jump_Å": 0.7, "saddle": "none on the potential"}, {"from": "5 W", "site_eV": 2.13, "jump_Å": 1.3, "through": "5 W", "top_eV": 2.42}, {"from": "6 W", "site_eV": 1.51, "jump_Å": 0.3, "saddle": "none on the potential"}, {"from": "5 W", "site_eV": 1.31, "jump_Å": 3.0, "through": "1 B, 5 W", "rough_path's_top_eV": 1.89}, {"from": "5 W", "site_eV": 0.77, "jump_Å": 1.6, "through": "1 B, 5 W", "top_eV": 1.5}, {"from": "1 B, 5 W", "site_eV": 0.92, "jump_Å": 1.1, "through": "1 B, 5 W", "top_eV": 1.92}, {"from": "1 B, 4 W", "site_eV": 1.55, "jump_Å": 1.1, "through": "1 B, 3 W", "rough_path's_top_eV": 2.03}, {"from": "1 B, 5 W", "site_eV": 1.5, "jump_Å": 1.2, "through": "1 B, 3 W", "top_eV": 1.65}, {"from": "1 B, 4 W", "site_eV": 1.59, "jump_Å": 0.3, "through": "1 B, 4 W", "top_eV": 1.75}, {"from": "4 W", "site_eV": 1.52, "jump_Å": 1.4, "through": "4 W", "top_eV": 1.89}, {"from": "6 W", "site_eV": 1.24, "jump_Å": 1.8, "through": "4 W", "top_eV": 2.65}, {"from": "5 W", "site_eV": 1.94, "jump_Å": 2.1, "through": "4 W", "rough_path's_top_eV": 2.05}]}}}}, "doubts": ["The chain is one on which the added N atom itself travels. Trading places with the host's own N wasn't searched, and may be easier.", "Some of these results are doubtful; see the notes after them."], "notes_on_the_results": {"doubts": ["In cell 2, at the lowest site one of the host's B atoms has moved 4.0 Å, to another place. The search can miss lower sites of that sort, and the way to this one wasn't calculated.", "In cell 3, the guest at another site set off a fall of the glass's own, of 0.37 eV in r²SCAN on the searches' settings, so this cell isn't fully settled. Counted from that lower glass, the site was less deep. That glass's own saddles weren't calculated, so the activation energies are unsure by about as much as the fall.", "In cell 3, at the lowest site one of the host's B atoms has moved 3.9 Å, to another place. The search can miss lower sites of that sort, and the way to this one wasn't calculated."]}, "run_times": ["r²SCAN relaxation of the glass alone, in VASP, 3 runs (110 atoms): 374 to 596 s each on 16 vCPUs (AMD EPYC, Intel Xeon).", "a map of the guest's sites and hops on the learned potential PET-MAD-S 1.6, 3 runs (111 atoms): 4,017 to 4,934 s each on 32 vCPUs (AMD EPYC, Intel Xeon).", "r²SCAN single points, relaxations and vibrations at the guest's sites, in VASP, 7 runs (111 atoms): 510 to 2,574 s each on 32 vCPUs (AMD EPYC, Intel Xeon).", "final r²SCAN single point without spin, in VASP, 12 runs (110 to 111 atoms): 675 to 1,722 s each on 32 vCPUs (AMD EPYC, Intel Xeon).", "final r²SCAN single point with spin, in VASP, 3 runs (110 atoms): 1,458 to 3,373 s each on 32 vCPUs (AMD EPYC, Intel Xeon).", "r²SCAN single points with and without spin, in VASP, 9 runs (110 to 111 atoms): 428 to 906 s each on 16 vCPUs (AMD EPYC, Intel Xeon).", "final PBEsol single point without spin, in VASP, 12 runs (110 to 111 atoms): 362 to 704 s each on 32 vCPUs (AMD EPYC, Intel Xeon).", "final RPBE single point without spin, in VASP, 12 runs (110 to 111 atoms): 588 to 1,056 s each on 32 vCPUs (AMD EPYC, Intel Xeon).", "r²SCAN relaxation of the glass with its guest taken out, in VASP, 10 runs (110 atoms): 536 to 1,262 s each on 16 vCPUs (AMD EPYC, Intel Xeon).", "r²SCAN single points, saddles and vibrations along the guest's chains of hops, in VASP, 3 runs (111 atoms): 7,276 to 13,714 s each on 32 vCPUs (AMD EPYC, Intel Xeon).", "the guest in the host's atoms' places, on the learned potential PET-MAD-S 1.6, 3 runs (111 atoms): 1,359 to 1,791 s each on 32 vCPUs (AMD EPYC, Intel Xeon).", "r²SCAN single points of the guest's gas or crystal, in VASP (2 atoms): 238 s on 16 vCPUs (Intel Xeon).", "PBEsol single points of the guest's gas or crystal, in VASP (2 atoms): 214 s on 16 vCPUs (AMD EPYC).", "RPBE single points of the guest's gas or crystal, in VASP (2 atoms): 328 s on 16 vCPUs (AMD EPYC)."]}